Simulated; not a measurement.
{"formula": "Cs3RbMn2I8", "space_group": "P-3m1", "property": "relaxed structure and formation energy", "method": {"name": "r²SCAN+U+rVV10 (U = 1.7 eV on Mn)", "program": "our DFT code", "known_error": "On oxides and halides with a U in our tests, it missed measured formation enthalpies by 0.03 eV per atom and volumes by 2% on average. Its competing phases and elements may have used any of our builds. Put on one zero, their energies agreed within 0.13 meV per atom in nine of ten, but about one magnetic run in fifty ended in another state."}, "notes": ["A learned potential took the relaxation's first steps, and DFT finished it. No distortion of lower symmetry was looked for, except any that an order of spins or orbitals brings, so the crystal may be unstable against one.", "The values with spin–orbit coupling rest on a further run, with no atom moved and the spins started along c. All the others leave it out. In our tests on six compounds, our DFT code and VASP differed by 0.01 eV per atom on average in the coupling's effect on the formation energy.", "The hull is built from a list of measured and predicted phases of these elements, in the same method. Most of those were relaxed by a learned potential and then loosely by DFT, which in a few left the potential's cell as it was.", "The energies of the metals with a U, and of O₂, F₂ and Cl₂, each have a shift that is fitted to measured formation enthalpies.", "A label such as Cs1 counts that element's sites, in the structure's order.", "The formation energy is relative to bcc Cs, bcc Rb, Mn's fitted energy and solid I₂.", "Our list of phases has no other structure of this formula, so none was compared.", "Its gap is called direct or indirect in the zone of the magnetic cell, which is twice as large as the crystal's primitive cell and folds its bands.", "In our tests on five chlorides and bromides, the gap in r²SCAN with a U was up to 1.5 eV too narrow.", "With spin–orbit coupling a gap in r²SCAN+U+rVV10 is usually too narrow, so it needn't be nearer the real one than the gap without.", "r²SCAN+U+rVV10 can choose the wrong magnetic order, or give one to a crystal that really has none."], "caution": "Some of these results are doubtful; see the notes after them.", "structure": {"cell": {"a": 8.604, "c": 10.833}, "sites": [["Cs", "1a", 0, 0, 0], ["Cs", "2d", "1/3", "2/3", 0.4013], ["Rb", "1b", 0, 0, 0.5], ["Mn", "2d", "1/3", "2/3", 0.8192], ["I", "2d", "1/3", "2/3", 0.0629], ["I", "6i", 0.1696, 0.8304, 0.7096]], "relaxed_in": "r²SCAN+U+rVV10 (U = 1.7 eV on Mn)", "before_relaxation": {"source": "a calculated one from the Alexandria database", "space_group": "P-3m1", "cell": {"a": 9.002, "c": 10.889}, "sites": [["Cs", "1a", 0, 0, 0], ["Cs", "2d", "1/3", "2/3", 0.3895], ["Rb", "1b", 0, 0, 0.5], ["Mn", "2d", "1/3", "2/3", 0.8052], ["I", "2d", "1/3", "2/3", 0.0461], ["I", "6i", 0.1743, 0.8257, 0.7044]]}}, "values": {"formation_energy_eV_per_atom": -1.325, "energy_above_hull_meV_per_atom": 75, "band_gap_eV": 3.72, "gap_is_direct": true, "least_direct_gap_eV": 3.72, "density_g_per_cm3": 3.85, "volume_Å3_per_atom": 49.6, "magnetic_order": "antiferromagnetic", "kind_of_order_is_decided_in_this_method": true, "net_moment_μB_per_formula_unit": 0.0, "formation_energy_with_spin_orbit_eV_per_atom": -1.309, "band_gap_with_spin_orbit_eV": 3.48, "dimensions_of_bonding": 3, "is_polar": false, "nearest_neighbours_Å": {"Mn–I": 2.64, "Rb–I": 3.4, "Cs–I": 3.67}, "neighbours": {"Cs1": "6 I at 4.04 Å", "Cs2": "10 I (1 at 3.67, 3 at 4.14 and 6 at 4.47 Å)", "Rb": "6 I at 3.40 Å [RbI₆ octahedron, angles 80 to 100°]", "Mn": "4 I (1 at 2.64 and 3 at 2.71 Å) [MnI₄ tetrahedron, angles 102 to 116°]", "I1": "1 Mn at 2.64 Å and 1 Cs at 3.67 Å", "I2": "1 Mn at 2.71 Å, 1 Rb at 3.40 Å and 4 Cs (1 at 4.04, 1 at 4.14 and 2 at 4.47 Å)"}, "lowest_mixture_of_other_formulas": [{"formula": "CsMnI3", "space_group": "P6_3/mmc", "share_of_atoms": 0.714, "formation_energy_eV_per_atom": -1.257, "structure_is_from": "the Materials Project"}, {"formula": "CsI", "space_group": "Pm-3m", "share_of_atoms": 0.143, "formation_energy_eV_per_atom": -1.802, "structure_is_from": "the Materials Project"}, {"formula": "RbI", "space_group": "Fm-3m", "share_of_atoms": 0.143, "formation_energy_eV_per_atom": -1.71, "structure_is_from": "the Materials Project"}], "energy_above_that_mixture_meV_per_atom": 75}, "notes_on_the_results": {"notes": ["The lowest orders that were compared lie within 1 meV per magnetic atom of each other, so in this method the crystal would order only below about 10 K, if at all, unless other pairs of spins couple more strongly.", "Occupations of the d shells' natural orbitals, out of 1 for each spin, with U = 1.7 eV on Mn: Mn, majority 1.00 × 4, 0.99 and minority 0.08 × 3, 0.03 × 2.", "Its band edges weren't searched for again with spin–orbit coupling, so its gap with that may be too wide."]}, "run_times": {"relaxation_and_ground_state": ["The learned potential PET-OMat, first guess at the structure, which DFT may not use (14 atoms): 7 s on 4 vCPUs (AMD EPYC).", "Our DFT code, r²SCAN+U+rVV10 single point, 4 runs (14 atoms, spin-polarised): from 22 s (32 k-points, light settings) to 42 s (18 k-points) on 4 vCPUs (Intel Xeon), summing to 2.2 min.", "Our DFT code, r²SCAN+U+rVV10 single point, 7 runs (spin-polarised, light settings): from 6 s (14 atoms, 36 k-points) to 32 s (28 atoms, 18 k-points) on 16 vCPUs (Intel Xeon), summing to 2.1 min.", "Our DFT code, r²SCAN+U+rVV10 relaxation, 3 runs (spin-polarised): from 23 s (14 atoms, 72 k-points, 2 steps) to 68 s (28 atoms, 36 k-points, 2 steps) on 16 vCPUs (Intel Xeon), summing to 2.0 min.", "Our DFT code, r²SCAN+U+rVV10 single point with band energies, 3 runs (28 atoms, spin-polarised): from 22 s (8 k-points, bands at 8 k-points) to 90 s (36 k-points, bands at 36 k-points) on 16 vCPUs, summing to 2.7 min.", "Our DFT code, r²SCAN+U+rVV10+SOC single point with band energies (28 atoms, 8 k-points, bands at 8 k-points): 82 s on 16 vCPUs (Intel Xeon).", "Together these used 2.3 vCPU-hours."]}}